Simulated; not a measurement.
{"formula": "BaLa2RuO7", "space_group": "P2_1/c", "property": "refractive index and optical absorption", "method": {"name": "r²SCAN by independent particles, moved to HSE06's gap, without excitons, local fields, phonons or spin–orbit coupling", "program": "dft", "known_error": "We have no test on magnets, and in our tests on 54 other crystals with direct gaps over 1.2 eV, it missed the refractive index measured below the gap by 3% on average."}, "notes": ["The onsets share the error of HSE06's gap. In our one test on a magnet of a 4d or 5d metal HSE06's gap was about 2 eV wider than the measured one, and in 44 magnetic insulators of 3d metals it missed by 0.7 eV on average.", "The remaining notes are on the crystal's structure and ground state.", "r²SCAN can choose the wrong magnetic order, or give one to a crystal that really has none."], "caution": "Some of these results are doubtful; see the notes after them.", "values": {"refractive_index_at_long_wavelengths": 2.82, "electronic_permittivity": 7.95, "refractive_index_at_589_nm": 2.81, "refractive_index_at_589_nm_by_polarisation": {"at 46° from c": 2.39, "at 39° from b": 2.78, "at 47° from c": 3.22}, "birefringence_at_long_wavelengths": 0.58, "birefringence_at_589_nm": 0.828, "abbe_number": null, "onset_of_direct_absorption_at_1_per_μm_eV": 1.31, "onset_above_band_gap_eV": 0.02, "onset_of_direct_absorption_at_10_per_μm_eV": 1.35, "direct_absorption_at_589_nm_per_μm": 12, "efficiency_of_an_ideal_solar_cell_0.5_μm_thick_by_direct_absorption_percent": 29.4}, "structure": {"cell": {"a": 8.771, "b": 5.803, "c": 12.829, "beta": 104.35}, "sites": [["Ba", "4e", 0.0132, 0.0226, 0.3629], ["La", "4e", 0.3008, 0.5166, 0.4203], ["La", "4e", 0.4326, 0.0071, 0.634], ["Ru", "4e", 0.2195, 0.0276, 0.1618], ["O", "4e", 0.0035, 0.0211, 0.154], ["O", "4e", 0.1918, 0.2416, 0.0446], ["O", "4e", 0.2042, 0.7393, 0.5641], ["O", "4e", 0.2438, 0.202, 0.7554], ["O", "4e", 0.2625, 0.6648, 0.7865], ["O", "4e", 0.442, 0.0405, 0.1741], ["O", "4e", 0.491, 0.2347, 0.4924]], "relaxed_in": "r²SCAN", "starting_structure": "a guess, made by putting other elements into another crystal's structure, and relaxing or resizing it with learned potentials"}, "ground_state": {"method": "r²SCAN", "program": "dft", "energy_above_hull_meV_per_atom": 0, "magnetic_order": "antiferromagnetic"}, "notes_on_the_results": {"notes": ["Every transition is moved up by 1.14 eV, which makes the least direct gap 1.31 eV, as in HSE06. That is also its band gap, to within 0.02 eV.", "The transition across r²SCAN's least direct gap is forbidden or nearly so: its Kane energy 2|p|²/m is under 0.01 eV. No transition at that point up to 3.0 eV higher has a mean Kane energy of 1 eV. But absorption is strong just above that gap, so the transition across the least direct gap doesn't describe the edge.", "The polarisations' onsets lie close together: their spread, from where one reaches 1 per μm to where all do, is 0.04 eV.", "Up to 8 eV, the mean ε₂, smoothed by 0.1 eV, has peaks of 12 at 1.5 eV and 5.1 at 3.6 eV.", "Light of 589 nm lies above the direct gap, so the index there is the real part of a complex one, which we haven't tested and which can change fast with the wavelength. The mean index rises by 0.5141 from 656 to 486 nm, for an Abbe number of 3.5, which doesn't count, since the crystal absorbs at or near those wavelengths.", "Sunlight (AM1.5G) offers 35.9 mA/cm² above the band gap of 1.30 eV, of which a film 500 nm thick on a mirror, with no reflection at its front, absorbs 32.0. With only the radiative loss of a perfect absorber with that gap, a film's efficiency would be 29.4%. That is as uncertain as the absorption near the edge.", "The shift exceeds the gap that it corrects, so the strength of the absorption near the edge is uncertain. Where that absorption is strong, the index is uncertain too, even at long wavelengths. In a magnet one shift for all transitions is crude, and those within an ion's own shell, which colour many such crystals, are missing. r²SCAN misplaces the f levels of La, so the transitions from or to them are unreliable.", "HSE06 can hold up moments and open a false gap in a compound of a 4d or 5d metal that is really a metal, as many ruthenates and molybdates are.", "The remaining notes are on the crystal's structure and ground state.", "Without a U, the gap in r²SCAN of a compound with moments on an open d shell can be several times too narrow.", "The ground state leaves out spin–orbit coupling, which is strong on Ru, and can change or remove the moments, and with them the order and any gap."]}, "run_times": {"this_property": ["HSE06 single point with band energies (88 atoms, 6 k-points, bands at 3 k-points, spin-polarised): 3.0 min on 32 vCPUs (AMD EPYC).", "r²SCAN single point with independent-particle optics (88 atoms, 72 k-points, 898 bands, k·p interpolation between the k-points, spin-polarised): 51 min on 32 vCPUs (Intel Xeon).", "r²SCAN single point with independent-particle optics (88 atoms, 72 k-points, 1 k-point for the optics, 372 empty bands, spin-polarised): 17 min on 32 vCPUs (AMD EPYC).", "Together these used 38 vCPU-hours."]}}